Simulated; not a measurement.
{"formula": "MnAsTe4", "space_group": "P2/m", "property": "magnetic moments under pressure", "method": {"name": "r²SCAN+rVV10, from cells of slightly less and more volume with the shape and atoms relaxed, at 0 K", "program": "dft", "known_error": "In our tests of r²SCAN on three strongly magnetic metals, the net moment's fall with pressure was within 12% of the measured one in two of them, but three times too small in YFe₂, and in 29 crystals whose d ln m/d ln V was 1 or more, another meta-GGA found no magnetic order in half, and typically differed by a factor of two in the rest."}, "notes": ["Its molecules, chains or layers are only weakly bound to one another, so the modulus, and any slope per GPa, is rough.", "The values leave out spin–orbit coupling.", "The remaining notes are on the crystal's structure and ground state.", "r²SCAN+rVV10 can give a metal moments that are too large, or that the real one lacks, and can choose the wrong order."], "caution": "The crystal's structure or ground state is in some doubt; see the notes after the results.", "structure": {"cell": {"a": 6.755, "b": 3.811, "c": 6.9, "beta": 110.78}, "sites": [["Mn", "1a", 0, 0, 0], ["As", "1f", 0, 0.5, 0.5], ["Te", "2m", 0.2608, 0, 0.7808], ["Te", "2n", 0.2481, 0.5, 0.2434]], "relaxed_in": "r²SCAN+rVV10", "starting_structure": "a calculated one from the Alexandria database"}, "values": {"log_moment_slope_with_log_volume": 0.54, "hydrostatic_bulk_modulus_GPa": 29.8}, "ground_state": {"method": "r²SCAN+rVV10", "program": "dft", "energy_above_hull_meV_per_atom": 62, "magnetic_order": "ferromagnetic", "kind_of_order_is_decided_in_this_method": false}, "notes_on_the_results": {"notes": ["With 2% less and more volume (steps of 0.02 in ln V), and the shape and atoms relaxed, in the same magnetic order, the pressure changes by +0.67 and −0.52 GPa, which is a bulk modulus of 29.8 GPa. Each 1% of volume changes a by 0.75%, b by −0.06% and c by 0.20%, and the angles too.", "The integral of the spin density's size, which is 0.78 μB per atom, changes by −1.03% when squeezed and by +1.14% when stretched, so d ln m/d ln V is 0.54. The net moment changes by +0.042 and −0.043 μB per formula unit.", "The remaining notes are on the crystal's structure and ground state.", "The magnetic order is undecided, since the lowest states are too close to rank with confidence."]}, "run_times": {"this_property": ["r²SCAN+rVV10 relaxation in a fixed cell, 9 runs (6 atoms, 560 k-points, spin-polarised): from 26 s (1 step) to 52 s (3 steps) on 16 vCPUs, summing to 5.8 min."]}}